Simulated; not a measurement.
{"formula": "C6H8N2O6", "space_group": "C2/c", "property": "relaxed structure and formation energy", "method": {"name": "r²SCAN+rVV10", "program": "dft", "known_error": "On molecular and organic crystals with hydrogen in our tests, none with a Hubbard U, it put 14 formation energies 0.1 eV per atom below their measured enthalpies, and made volumes 5% too small, on average. Its competing phases and elements may have used any of our builds. Put on one zero, their energies agreed within 0.13 meV per atom in nine of ten, but about one magnetic run in fifty ended in another state."}, "notes": ["The hull is built from a list of measured and predicted phases of these elements, in the same method. Most of those were relaxed by a learned potential and then loosely by DFT, which in a few left the potential's cell as it was.", "The formation energy leaves out zero-point energy, which matters with so much hydrogen.", "The cohesive energy is relative to free atoms, and not to free molecules.", "An organic compound can lie far above the hull and still keep, since its bonds change only over high barriers.", "The groups are judged by their atoms' distances, and leave out bonds to metals.", "A label such as C1 counts that element's sites, in the structure's order.", "The formation energy is relative to graphite, H₂ molecules, O₂ molecules and N₂ molecules.", "In a crystal of molecules, the gap in r²SCAN+rVV10 was typically 35 to 45% narrower than by G₀W₀ in our tests."], "structure": {"cell": {"a": 5.251, "b": 12.82, "c": 11.351, "beta": 99.64}, "sites": [["C", "8f", 0.0858, 0.0487, 0.2089], ["C", "8f", 0.0984, 0.2271, 0.216], ["C", "8f", 0.1516, 0.0461, 0.6428], ["H", "8f", 0.0527, 0.2488, 0.5438], ["H", "8f", 0.0731, 0.3485, 0.9123], ["H", "8f", 0.096, 0.3985, 0.4464], ["H", "8f", 0.187, 0.2982, 0.191], ["O", "8f", 0.0058, 0.1163, 0.8839], ["O", "8f", 0.0646, 0.3246, 0.544], ["O", "8f", 0.1198, 0.4582, 0.3879], ["N", "8f", 0.1822, 0.1383, 0.1763]], "relaxed_in": "r²SCAN+rVV10", "before_relaxation": {"source": "a measured one from the Crystallography Open Database", "space_group": "C2/c", "cell": {"a": 5.347, "b": 13.029, "c": 11.744, "beta": 99.04}, "sites": [["C", "8f", 0.082, 0.0449, 0.209], ["C", "8f", 0.0924, 0.2202, 0.2144], ["C", "8f", 0.1476, 0.0494, 0.6453], ["H", "8f", 0.055, 0.2622, 0.5471], ["H", "8f", 0.059, 0.3501, 0.92], ["H", "8f", 0.112, 0.4021, 0.439], ["H", "8f", 0.16, 0.2839, 0.1905], ["O", "8f", 0.0008, 0.1196, 0.877], ["O", "8f", 0.0579, 0.3269, 0.5414], ["O", "8f", 0.1291, 0.4568, 0.3871], ["N", "8f", 0.1743, 0.1329, 0.1743]]}}, "values": {"formation_energy_eV_per_atom": -0.637, "energy_above_hull_meV_per_atom": 180, "cohesive_energy_eV_per_atom": 4.8, "band_gap_eV": 3.38, "gap_is_direct": false, "least_direct_gap_eV": 3.4, "density_g_per_cm3": 1.8, "volume_Å3_per_atom": 8.56, "magnetic_order": "none", "covalent_groups_of_non_metals_per_formula_unit": {"C6H4N2O4": 1, "H2O": 2}, "dimensions_of_bonding": 0, "is_polar": false, "nearest_neighbours_Å": {"H–O": 0.97, "C–H": 1.08, "C–O": 1.22, "C–N": 1.33}, "neighbours": {"C1": "1 N at 1.33 Å and 2 C at 1.40 and 1.50 Å", "C2": "1 H at 1.08 Å, 1 N at 1.33 Å and 1 C at 1.39 Å (N–C–C 121°)", "C3": "2 O at 1.22 and 1.31 Å (125° apart) and 1 C at 1.50 Å", "H1": "1 O at 0.97 Å, facing 1 O at 1.93 Å (O–H···O 153°)", "H2": "1 O at 0.99 Å, facing 1 N at 1.77 Å (O–H···N 167°)", "H3": "1 O at 1.04 Å, facing 1 O at 1.49 Å (O–H···O 172°)", "H4": "1 C at 1.08 Å", "O1": "1 C at 1.22 Å", "O2": "2 H at 0.97 and 0.99 Å (105° apart)", "O3": "1 H at 1.04 Å and 1 C at 1.31 Å", "N": "2 C at 1.33 Å (119° apart)"}, "lowest_mixture_of_other_formulas": [{"formula": "NH4HCO3", "space_group": "Pccn", "share_of_atoms": 0.682, "formation_energy_eV_per_atom": -0.965, "structure_is_from": "the Materials Project"}, {"formula": "C", "share_of_atoms": 0.159}, {"formula": "C3H3O3N3", "space_group": "C2/c", "share_of_atoms": 0.091, "formation_energy_eV_per_atom": -0.711, "structure_is_from": "the Materials Project"}, {"formula": "CO2", "space_group": "Pa-3", "share_of_atoms": 0.068, "formation_energy_eV_per_atom": -1.384, "structure_is_from": "the Materials Project"}], "energy_above_that_mixture_meV_per_atom": 180}, "measured": ["Measured at 123 K: a = 5.347 Å, b = 13.029 Å, c = 11.744 Å and β = 99.04° (Vishweshwar et al., The Journal of Physical Chemistry A, 2004; COD 1506837). The relaxed volume is 6.8% smaller. In the measured cell, the relaxed fractional coordinates put every atom but H within 0.10 Å of its measured place, and every H within 0.24 Å. A measured place of H is often rough, above all where it was found with X-rays, which hardly see H and put it too near the atom that it is bonded to.", "Measured: volume 9.18 Å³/atom (123 K, diffraction)."], "notes_on_the_results": {"notes": ["DFT reaches this structure both by itself and after a learned potential has taken the relaxation's first steps. No distortion of lower symmetry was looked for, except any that an order of spins or orbitals brings, so the crystal may be unstable against one.", "Its volume ends 7% smaller than in the measured structure from which it began. The calculation leaves out thermal and zero-point expansion.", "The strongest bonds, judged by their lengths, form separate C₆H₄O₄N₂ and H₂O groups, and the shortest contact between those is H–O at 1.49 Å. Between atoms other than H it is O–O at 2.52 Å.", "Another structure of this formula, in space group P-1, made of separate C₆H₄O₄N₂ and H₂O groups whose atoms are bonded differently, lies 16 meV per atom below the crystal. That structure has a formation energy of −0.653 eV per atom and 8.5 Å³ per atom, and is listed with 22 atoms in its primitive cell. On its own mesh of k-points, that structure's gap is 2.7 eV in r²SCAN+rVV10.", "The relaxed crystal is itself among the listed phases, and the Materials Project or the COD lists a sample in its space group.", "No moments survive from a start with parallel spins.", "The band gap is indirect, from the zone-boundary point k = (0.5, 0.5, −0.5) to a point near k = (0.31, 0, −0.12). The least direct gap lies at a point near k = (0.22, 0, 0). Here k is in the reciprocal axes of the conventional cell."]}, "run_times": {"relaxation_and_ground_state": ["The learned potential PET-MAD, first guess at the structure, which DFT may not use (44 atoms): 18 s on 4 vCPUs (AMD EPYC).", "r²SCAN+rVV10 single point, 2 runs (44 atoms, 24 k-points, spin-polarised): 10 to 14 s each on 16 vCPUs (Intel Xeon).", "r²SCAN+rVV10 relaxation, 5 runs (44 atoms): from 6 s (30 k-points, 2 steps) to 24 s (120 k-points, 2 steps) on 16 vCPUs, summing to 74 s.", "r²SCAN+rVV10 single point with band energies, 3 runs (44 atoms, 30 k-points): from 8 s (bands at 10 k-points) to 28 s (bands at 67 k-points) on 16 vCPUs (Intel Xeon), summing to 49 s.", "Together these used 40 vCPU-minutes."]}}